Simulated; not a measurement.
{"material": "amorphous Be₀.₆Mg₀.₄O₀.₇₃N₀.₁₈ on monolayer MoS₂", "family": "amorphous insulators on monolayer channels", "design": {"channel": "MoS2", "host": "Be", "guest": "Mg", "share": 0.4, "nitrogen": 0.2}, "what": "one periodic stack of amorphous Be₀.₆Mg₀.₄O₀.₇₃N₀.₁₈ and monolayer MoS₂, with two interfaces", "formula": "Be51Mg34Mo12H8N16O65S24", "method": "A stack is periodic, with one perfect trigonal prismatic sheet of 12 formula units between the two faces of a film of the insulator. The film was melted and quenched alone by the learned potential PET-MAD, with every mass set to 25 u, and four hydrogens on each face, which extra anions balance (two H₂O in an oxide). Restraints kept it within 21 Å, the anions apart, and each hydrogen on an anion near its face. That potential, with D3's dispersion, laid the sheet on the film and set the stack's height. Then r²SCAN+rVV10 relaxed its atoms for up to about eight steps at Γ, and r²SCAN at one other k-point lined up the sheet and the film's middle by the potentials at their atoms. The insulator's edges are medians over 6 cells of the glass alone, which PET-MAD quenched and r²SCAN relaxed. They are from PBE0 with 1/ε∞ of exact exchange, in one snapshot of PET-MAD's zero-point and 300 K vibrations. The sheet is cut from the 2H crystal, as r²SCAN+rVV10 relaxes that. Its edges are the free sheet's in HSE06, each moved as spin–orbit coupling moves r²SCAN's. The code is our DFT code, but for the crystal, the spin–orbit shifts and the glass's ε∞, which are VASP's.", "check_against_measurements": {"summary": "This method failed its check, against 20 barriers for holes by photoemission on MoS₂ and WS₂ of one or more layers. A change of insulator was 1.31 eV off (root mean square), where 0.5 was allowed and predicting no change gives 1.28. The values were 1.0 eV off, and the worst, one each of TiO₂ and ZnO, 2.5 eV. Three changes of channel on silica were 0.95 eV off, against 0.57. Six conduction edges by internal photoemission were from 0.4 eV too low to 1.4 eV too high. These figures are from before hydrogen was tethered to the anions in the melt. The channel's gap, which the barrier for electrons subtracts, is unchecked, as are the density, the permittivity and the bonds.", "properties": {}}, "caveats": ["The barriers rest on the dipoles of the film's faces, which the potential and the assumed amount of hydrogen set, and the standard errors leave that out. The potential feels no long-range field, and nothing keeps a film unpolarised. So a stack's barriers are for the film's middle, between faces whose own can differ by 2 eV. An insulator that is grown on a sheet may meet it quite differently, and its screening of the sheet's gap isn't included.", "A stack has a gap if r²SCAN gives it over 0.3 eV at its one k-point. The others are averaged in, and the mean is unsound if they are the majority.", "By our own rule, a cell is partly crystallised if its cations' strongest Bragg peak is over half a perfect crystal's. Glassy ones have 0.15 to 0.4 of it, and some lie between.", "The hybrid's gaps of these glasses can miss those of real films by about 2 eV either way. Silica's is 9.9 eV against a measured 8.9 (Afanas'ev and Stesmans, 2000).", "The quick quench leaves defects in some films, such as molecules of water, or silicon with under four anions."], "this_stack": {"electron_barrier_ev": 3.272, "hole_barrier_ev": 0.012, "r2scan_gap_at_one_k_point_ev": 0.45}, "mean_of_all_stacks": {"electron_barrier_ev": 3.146, "hole_barrier_ev": 0.142, "percent_with_a_gap": 62.5}, "partly_crystallised": false, "strongest_bragg_peak_of_the_cations": 0.127, "closest_pair_across_without_hydrogen": {"atoms": "S–O", "angstrom": 2.91}, "hydrogens_on_no_anion": 0, "quench_ps": 15.9, "structure_from_learned_potential": {"lattice_angstrom": [[11.0, 0.0, 0.0], [-5.5, 9.526, 0.0], [0.0, 0.0, 24.594]], "sites_fractional": [["Mo", 0.161, 0.6681, 0.0621], ["S", 0.8279, 0.3351, 0.9988], ["S", 0.8273, 0.336, 0.1254], ["Mo", 0.3278, 0.0042, 0.0621], ["S", 0.996, 0.6698, 0.9998], ["S", 0.9939, 0.6676, 0.125], ["Mo", 0.161, 0.1698, 0.0633], ["S", 0.8271, 0.8378, 0.0007], ["S", 0.8279, 0.8364, 0.1268], ["Mo", 0.3273, 0.5027, 0.0627], ["S", 0.9933, 0.1694, 0.0004], ["S", 0.995, 0.1711, 0.1268], ["Mo", 0.4948, 0.8366, 0.0626], ["S", 0.161, 0.5022, 0.9995], ["S", 0.1611, 0.5033, 0.1259], ["Mo", 0.4937, 0.3365, 0.0623], ["S", 0.1608, 0.0029, 0.9999], ["S", 0.1615, 0.0031, 0.1263], ["Mo", 0.6609, 0.6705, 0.0635], ["S", 0.3266, 0.3358, 0.9994], ["S", 0.3285, 0.3374, 0.1262], ["Mo", 0.8278, 0.0037, 0.0638], ["S", 0.495, 0.6701, 1.0], ["S", 0.4935, 0.6697, 0.1263], ["Mo", 0.6609, 0.1698, 0.0625], ["S", 0.3281, 0.8369, 0.9993], ["S", 0.3255, 0.8359, 0.1242], ["Mo", 0.8272, 0.5018, 0.0617], ["S", 0.4949, 0.1706, 0.999], ["S", 0.4941, 0.1707, 0.1255], ["Mo", 0.9945, 0.8363, 0.0632], ["S", 0.6598, 0.5048, 0.9989], ["S", 0.6609, 0.5028, 0.1255], ["Mo", 0.9945, 0.3365, 0.0628], ["S", 0.6621, 0.003, 0.0001], ["S", 0.6607, 0.0041, 0.1264], ["Be", 0.9388, 0.1454, 0.7487], ["O", 0.7275, 0.1239, 0.4912], ["Mg", 0.2258, 0.8236, 0.2779], ["O", 0.7574, 0.5375, 0.5254], ["Be", 0.6049, 0.6795, 0.5692], ["Be", 0.5068, 0.8644, 0.6163], ["Mg", 0.0013, 0.3209, 0.623], ["Be", 0.4303, 0.5573, 0.2865], ["O", 0.192, 0.8842, 0.414], ["Be", 0.6471, 0.6464, 0.2836], ["O", 0.0076, 0.5292, 0.8249], ["O", 0.5464, 0.7003, 0.2676], ["Mg", 0.1096, 0.6631, 0.4156], ["Be", 0.8527, 0.8942, 0.531], ["O", 0.041, 0.9638, 0.6602], ["Be", 0.3386, 0.3999, 0.7216], ["Mg", 0.0841, 0.4788, 0.7298], ["Be", 0.6352, 0.2648, 0.7568], ["O", 0.9763, 0.7682, 0.7901], ["Be", 0.9991, 0.608, 0.2569], ["O", 0.9233, 0.0335, 0.7878], ["Mg", 0.8414, 0.5766, 0.8258], ["Mg", 0.5465, 0.0603, 0.3172], ["O", 0.3951, 0.0258, 0.4853], ["O", 0.4968, 0.9822, 0.5813], ["O", 0.3842, 0.7106, 0.6276], ["Mg", 0.1503, 0.9131, 0.6131], ["Be", 0.7359, 0.2907, 0.6361], ["O", 0.4637, 0.578, 0.8686], ["Mg", 0.609, 0.715, 0.4454], ["Be", 0.4912, 0.3642, 0.7503], ["Mg", 0.3239, 0.4969, 0.6226], ["O", 0.5926, 0.2406, 0.2806], ["Be", 0.3635, 0.9456, 0.5435], ["Be", 0.4748, 0.1121, 0.6], ["Mg", 0.3599, 0.3616, 0.4679], ["O", 0.3397, 0.778, 0.4388], ["O", 0.61, 0.1256, 0.3931], ["Be", 0.5058, 0.523, 0.8189], ["Mg", 0.7434, 0.0633, 0.4162], ["N", 0.3716, 0.9843, 0.7326], ["Mg", 0.0896, 0.1884, 0.5404], ["Mg", 0.6066, 0.8362, 0.3269], ["N", 0.9231, 0.1592, 0.6861], ["Mg", 0.1451, 0.7452, 0.8057], ["O", 0.3121, 0.3746, 0.3898], ["Be", 0.088, 0.3727, 0.4696], ["Be", 0.3772, 0.1402, 0.7347], ["N", 0.9725, 0.2399, 0.4327], ["Be", 0.8446, 0.255, 0.7165], ["O", 0.0931, 0.3716, 0.875], ["O", 0.1727, 0.3007, 0.6057], ["O", 0.1099, 0.5396, 0.5966], ["Mg", 0.9876, 0.3441, 0.3614], ["Be", 0.3412, 0.1428, 0.5124], ["O", 0.5347, 0.5488, 0.6102], ["Mg", 0.5858, 0.4125, 0.5708], ["O", 0.6725, 0.1524, 0.7292], ["O", 0.4963, 0.3051, 0.5031], ["O", 0.7908, 0.2043, 0.6082], ["O", 0.3213, 0.0572, 0.5751], ["Be", 0.8917, 0.3757, 0.8087], ["Be", 0.6598, 0.9163, 0.8771], ["N", 0.6679, 0.9304, 0.6352], ["O", 0.8665, 0.6997, 0.891], ["O", 0.2387, 0.9909, 0.3115], ["O", 0.5371, 0.7131, 0.5207], ["O", 0.5539, 0.8637, 0.7388], ["Mg", 0.7052, 0.0398, 0.5607], ["Be", 0.2432, 0.7054, 0.6089], ["Be", 0.6466, 0.8577, 0.6909], ["Mg", 0.3464, 0.6785, 0.5027], ["Be", 0.3285, 0.9117, 0.4409], ["O", 0.8506, 0.6333, 0.6781], ["O", 0.0344, 0.7575, 0.2433], ["N", 0.3555, 0.26, 0.7018], ["O", 0.2679, 0.2278, 0.2725], ["O", 0.1864, 0.7792, 0.6527], ["N", 0.8284, 0.3709, 0.344], ["O", 0.7748, 0.7656, 0.5722], ["Be", 0.093, 0.7009, 0.5317], ["Be", 0.7157, 0.2836, 0.3885], ["N", 0.7362, 0.3903, 0.4399], ["Mg", 0.6442, 0.59, 0.6916], ["O", 0.4433, 0.6393, 0.3888], ["Mg", 0.662, 0.6476, 0.894], ["O", 0.7436, 0.8001, 0.7102], ["Be", 0.1974, 0.3112, 0.2918], ["O", 0.4372, 0.8545, 0.3376], ["Mg", 0.9397, 0.8867, 0.8451], ["N", 0.8895, 0.4085, 0.6827], ["O", 0.7303, 0.029, 0.2955], ["Mg", 0.8718, 0.7636, 0.3607], ["O", 0.004, 0.327, 0.5287], ["Be", 0.598, 0.3412, 0.8279], ["O", 0.8974, 0.0328, 0.5585], ["Be", 0.9477, 0.8257, 0.2557], ["N", 0.7372, 0.88, 0.3931], ["Be", 0.3849, 0.0335, 0.8002], ["O", 0.046, 0.0625, 0.8839], ["N", 0.5814, 0.2657, 0.6206], ["O", 0.5628, 0.5159, 0.434], ["O", 0.8026, 0.7367, 0.2871], ["Mg", 0.7247, 0.8831, 0.7808], ["Be", 0.5333, 0.002, 0.7313], ["Be", 0.885, 0.2268, 0.4866], ["N", 0.2106, 0.157, 0.4869], ["Mg", 0.3855, 0.652, 0.7341], ["Be", 0.173, 0.0667, 0.2766], ["N", 0.0216, 0.5689, 0.4919], ["Be", 0.751, 0.3522, 0.2884], ["Mg", 0.4603, 0.3012, 0.2893], ["O", 0.4998, 0.841, 0.8829], ["Be", 0.848, 0.6821, 0.5526], ["Be", 0.5182, 0.303, 0.672], ["O", 0.8931, 0.8659, 0.4763], ["O", 0.2231, 0.6862, 0.7444], ["Be", 0.7784, 0.0939, 0.6516], ["O", 0.1697, 0.5326, 0.3737], ["O", 0.2565, 0.7786, 0.5466], ["O", 0.6276, 0.4924, 0.8404], ["Mg", 0.0966, 0.9609, 0.4593], ["O", 0.7284, 0.8312, 0.856], ["Be", 0.1225, 0.5219, 0.8606], ["Mg", 0.9637, 0.1669, 0.8525], ["O", 0.9326, 0.644, 0.3875], ["Be", 0.1971, 0.548, 0.3099], ["O", 0.848, 0.4727, 0.2452], ["O", 0.0055, 0.7445, 0.5688], ["Be", 0.8508, 0.5005, 0.4839], ["Mg", 0.9228, 0.036, 0.3144], ["O", 0.2736, 0.4751, 0.2847], ["Be", 0.4725, 0.4983, 0.3792], ["O", 0.2419, 0.4561, 0.7008], ["O", 0.0173, 0.9856, 0.259], ["N", 0.6366, 0.3983, 0.7188], ["Mg", 0.1237, 0.196, 0.3983], ["Be", 0.6277, 0.4365, 0.4648], ["Mg", 0.9386, 0.816, 0.7175], ["O", 0.0575, 0.2371, 0.3227], ["N", 0.474, 0.211, 0.7932], ["Be", 0.8379, 0.4877, 0.3859], ["Be", 0.1558, 0.954, 0.3652], ["Be", 0.2666, 0.8237, 0.7083], ["Be", 0.0455, 0.4827, 0.5387], ["Be", 0.4102, 0.6761, 0.8767], ["O", 0.7433, 0.3492, 0.8136], ["O", 0.3055, 0.9151, 0.8417], ["Mg", 0.1474, 0.1747, 0.6665], ["O", 0.5296, 0.4992, 0.3145], ["Be", 0.3574, 0.8314, 0.871], ["O", 0.2498, 0.479, 0.472], ["Be", 0.7956, 0.4805, 0.6988], ["O", 0.9436, 0.2891, 0.7759], ["O", 0.2597, 0.6607, 0.8693], ["O", 0.7559, 0.0788, 0.8696], ["O", 0.1339, 0.6183, 0.2789], ["N", 0.4723, 0.5159, 0.7552], ["Mg", 0.8569, 0.9268, 0.631], ["Be", 0.3958, 0.7545, 0.3851], ["Mg", 0.993, 0.6105, 0.6378], ["Be", 0.8857, 0.9309, 0.4204], ["Be", 0.2835, 0.5043, 0.4046], ["N", 0.0241, 0.9787, 0.3808], ["Mg", 0.5897, 0.1836, 0.4702], ["O", 0.4281, 0.9118, 0.2398], ["H", 0.4545, 0.8393, 0.244], ["H", 0.8041, 0.4803, 0.2127], ["H", 0.4362, 0.9339, 0.2013], ["H", 0.7371, 0.0488, 0.2571], ["H", 0.9147, 0.698, 0.9235], ["H", 0.097, 0.0762, 0.917], ["H", 0.7091, 0.1324, 0.8729], ["H", 0.1627, 0.3756, 0.8999]]}, "structure_after_r2scan": {"lattice_angstrom": [[11.0, 0.0, 0.0], [-5.5, 9.526, 0.0], [0.0, 0.0, 24.594]], "sites_fractional": [["Mo", 0.1361, 0.651, 0.068], ["S", 0.8031, 0.3182, 0.004], ["S", 0.8022, 0.3185, 0.1314], ["Mo", 0.3025, 0.9855, 0.068], ["S", 0.9709, 0.652, 0.0052], ["S", 0.9687, 0.6505, 0.1308], ["Mo", 0.1364, 0.1523, 0.0687], ["S", 0.8027, 0.8203, 0.0053], ["S", 0.8039, 0.8191, 0.1327], ["Mo", 0.3027, 0.4854, 0.0684], ["S", 0.9695, 0.1524, 0.0053], ["S", 0.9708, 0.1534, 0.1327], ["Mo", 0.4696, 0.819, 0.0686], ["S", 0.1362, 0.4849, 0.0048], ["S", 0.136, 0.4851, 0.1323], ["Mo", 0.4687, 0.319, 0.0679], ["S", 0.1363, 0.9855, 0.005], ["S", 0.1367, 0.9853, 0.1323], ["Mo", 0.6362, 0.6532, 0.0689], ["S", 0.3018, 0.3186, 0.0045], ["S", 0.3032, 0.3194, 0.1321], ["Mo", 0.804, 0.9865, 0.0691], ["S", 0.4695, 0.6533, 0.0053], ["S", 0.4688, 0.652, 0.1323], ["Mo", 0.6363, 0.1525, 0.0679], ["S", 0.3035, 0.819, 0.0046], ["S", 0.2999, 0.8167, 0.131], ["Mo", 0.8023, 0.4847, 0.0674], ["S", 0.4692, 0.1523, 0.0044], ["S", 0.4693, 0.1526, 0.1315], ["Mo", 0.97, 0.819, 0.0685], ["S", 0.6355, 0.4871, 0.0043], ["S", 0.6361, 0.4854, 0.1317], ["Mo", 0.9695, 0.3188, 0.0684], ["S", 0.6371, 0.9852, 0.0054], ["S", 0.6372, 0.9869, 0.132], ["Be", 0.9451, 0.1521, 0.75], ["O", 0.7324, 0.1268, 0.4898], ["Mg", 0.2415, 0.83, 0.2802], ["O", 0.7607, 0.5383, 0.523], ["Be", 0.6087, 0.6815, 0.5673], ["Be", 0.512, 0.8673, 0.6152], ["Mg", 0.0056, 0.3231, 0.6211], ["Be", 0.4379, 0.5599, 0.2835], ["O", 0.1978, 0.8889, 0.4112], ["Be", 0.6549, 0.6488, 0.2814], ["O", 0.0116, 0.535, 0.8294], ["O", 0.5551, 0.703, 0.2643], ["Mg", 0.1146, 0.666, 0.4145], ["Be", 0.8565, 0.8963, 0.5288], ["O", 0.0445, 0.9648, 0.6596], ["Be", 0.3409, 0.4025, 0.7221], ["Mg", 0.0882, 0.4804, 0.727], ["Be", 0.6394, 0.27, 0.7563], ["O", 0.9787, 0.7724, 0.7912], ["Be", 0.009, 0.6166, 0.2544], ["O", 0.9267, 0.04, 0.7903], ["Mg", 0.8459, 0.5805, 0.8272], ["Mg", 0.5544, 0.066, 0.3146], ["O", 0.4, 0.027, 0.4837], ["O", 0.5015, 0.9849, 0.5803], ["O", 0.389, 0.7138, 0.6266], ["Mg", 0.154, 0.9146, 0.6118], ["Be", 0.74, 0.2919, 0.6355], ["O", 0.4679, 0.5801, 0.8728], ["Mg", 0.614, 0.7178, 0.4427], ["Be", 0.4932, 0.3657, 0.7504], ["Mg", 0.3284, 0.4988, 0.6218], ["O", 0.5978, 0.2466, 0.277], ["Be", 0.3682, 0.9479, 0.5421], ["Be", 0.4785, 0.1145, 0.5988], ["Mg", 0.3653, 0.3623, 0.4644], ["O", 0.342, 0.7783, 0.436], ["O", 0.6143, 0.1269, 0.3905], ["Be", 0.5069, 0.5235, 0.8215], ["Mg", 0.7496, 0.0668, 0.4148], ["N", 0.3751, 0.986, 0.7334], ["Mg", 0.0956, 0.1904, 0.5391], ["Mg", 0.6037, 0.8347, 0.3252], ["N", 0.9282, 0.1639, 0.6873], ["Mg", 0.1498, 0.751, 0.8053], ["O", 0.3181, 0.3759, 0.3858], ["Be", 0.0933, 0.3744, 0.4672], ["Be", 0.3788, 0.1413, 0.7354], ["N", 0.9765, 0.2434, 0.4299], ["Be", 0.847, 0.2567, 0.7161], ["O", 0.1058, 0.3777, 0.8754], ["O", 0.1763, 0.3017, 0.6051], ["O", 0.1131, 0.5413, 0.595], ["Mg", 0.9931, 0.3474, 0.3583], ["Be", 0.3454, 0.1437, 0.5102], ["O", 0.5384, 0.5507, 0.6087], ["Mg", 0.5887, 0.4131, 0.5691], ["O", 0.6767, 0.1575, 0.7301], ["O", 0.5013, 0.3062, 0.5008], ["O", 0.7962, 0.2062, 0.6078], ["O", 0.3248, 0.0588, 0.5734], ["Be", 0.8979, 0.3828, 0.8093], ["Be", 0.6659, 0.9217, 0.8789], ["N", 0.6739, 0.9323, 0.6343], ["O", 0.8705, 0.7049, 0.8932], ["O", 0.2439, 0.9986, 0.3089], ["O", 0.5415, 0.7156, 0.5184], ["O", 0.5594, 0.8673, 0.7388], ["Mg", 0.7101, 0.0434, 0.5596], ["Be", 0.2484, 0.7085, 0.6077], ["Be", 0.6513, 0.8598, 0.6905], ["Mg", 0.3507, 0.6801, 0.5004], ["Be", 0.3331, 0.9141, 0.4388], ["O", 0.8549, 0.636, 0.6771], ["O", 0.048, 0.7674, 0.2398], ["N", 0.3575, 0.2624, 0.7026], ["O", 0.2721, 0.2313, 0.2667], ["O", 0.1904, 0.7806, 0.6521], ["N", 0.8325, 0.3718, 0.3408], ["O", 0.7785, 0.7665, 0.5697], ["Be", 0.0974, 0.7022, 0.5308], ["Be", 0.7201, 0.2853, 0.3858], ["N", 0.7412, 0.3927, 0.4368], ["Mg", 0.6486, 0.5921, 0.6911], ["O", 0.4486, 0.6422, 0.3843], ["Mg", 0.6677, 0.6531, 0.8937], ["O", 0.7482, 0.8018, 0.7106], ["Be", 0.2026, 0.3148, 0.2878], ["O", 0.4287, 0.8506, 0.3326], ["Mg", 0.9451, 0.894, 0.8456], ["N", 0.8929, 0.4109, 0.6823], ["O", 0.7288, 0.028, 0.2921], ["Mg", 0.8786, 0.7647, 0.3576], ["O", 0.0105, 0.3286, 0.5266], ["Be", 0.603, 0.3458, 0.8282], ["O", 0.9031, 0.0347, 0.5572], ["Be", 0.9559, 0.8302, 0.2529], ["N", 0.7393, 0.8827, 0.3896], ["Be", 0.3919, 0.037, 0.8006], ["O", 0.0471, 0.0655, 0.888], ["N", 0.5855, 0.2683, 0.6203], ["O", 0.5671, 0.5179, 0.4315], ["O", 0.8111, 0.7345, 0.2834], ["Mg", 0.7297, 0.8858, 0.7802], ["Be", 0.5387, 0.0063, 0.7316], ["Be", 0.8903, 0.2294, 0.4846], ["N", 0.2153, 0.1598, 0.4842], ["Mg", 0.3901, 0.6548, 0.7348], ["Be", 0.176, 0.0704, 0.273], ["N", 0.0266, 0.571, 0.4902], ["Be", 0.7562, 0.3581, 0.2855], ["Mg", 0.4609, 0.3008, 0.2898], ["O", 0.5057, 0.8457, 0.8861], ["Be", 0.8517, 0.683, 0.5504], ["Be", 0.5224, 0.3069, 0.6716], ["O", 0.8964, 0.8692, 0.4738], ["O", 0.2257, 0.6878, 0.7449], ["Be", 0.7871, 0.0958, 0.6506], ["O", 0.1773, 0.5373, 0.3695], ["O", 0.261, 0.7808, 0.5453], ["O", 0.6318, 0.4964, 0.8428], ["Mg", 0.0996, 0.9634, 0.4569], ["O", 0.7327, 0.8362, 0.8567], ["Be", 0.1289, 0.5268, 0.8621], ["Mg", 0.97, 0.1738, 0.8538], ["O", 0.9411, 0.6451, 0.3831], ["Be", 0.2042, 0.5512, 0.3057], ["O", 0.8552, 0.4834, 0.2431], ["O", 0.0088, 0.7449, 0.5676], ["Be", 0.8551, 0.5014, 0.4818], ["Mg", 0.9256, 0.0391, 0.3117], ["O", 0.281, 0.4789, 0.28], ["Be", 0.4786, 0.5015, 0.3765], ["O", 0.2475, 0.4607, 0.6996], ["O", 0.0198, 0.9898, 0.2548], ["N", 0.6394, 0.403, 0.7187], ["Mg", 0.1266, 0.1982, 0.396], ["Be", 0.6327, 0.439, 0.4626], ["Mg", 0.9427, 0.8168, 0.7166], ["O", 0.0629, 0.2409, 0.3189], ["N", 0.479, 0.215, 0.7938], ["Be", 0.8444, 0.4893, 0.383], ["Be", 0.1611, 0.9595, 0.3628], ["Be", 0.2704, 0.8252, 0.7079], ["Be", 0.0492, 0.4832, 0.537], ["Be", 0.4158, 0.6801, 0.8802], ["O", 0.7496, 0.3573, 0.8136], ["O", 0.3106, 0.9185, 0.8428], ["Mg", 0.1487, 0.1758, 0.6667], ["O", 0.5361, 0.5021, 0.3121], ["Be", 0.3626, 0.8343, 0.8717], ["O", 0.2554, 0.481, 0.468], ["Be", 0.798, 0.4824, 0.6977], ["O", 0.9498, 0.2958, 0.7772], ["O", 0.266, 0.6647, 0.8729], ["O", 0.7657, 0.085, 0.8777], ["O", 0.143, 0.6229, 0.2741], ["N", 0.4718, 0.5158, 0.7581], ["Mg", 0.8598, 0.9237, 0.6287], ["Be", 0.3908, 0.7505, 0.3812], ["Mg", 0.9963, 0.6121, 0.6365], ["Be", 0.8875, 0.9315, 0.4172], ["Be", 0.2883, 0.5052, 0.4009], ["N", 0.0264, 0.9802, 0.3775], ["Mg", 0.5942, 0.1862, 0.4681], ["O", 0.4416, 0.9373, 0.2386], ["H", 0.4695, 0.8658, 0.2377], ["H", 0.8043, 0.5082, 0.2178], ["H", 0.4602, 0.9801, 0.203], ["H", 0.7379, 0.0502, 0.2538], ["H", 0.9235, 0.7019, 0.9238], ["H", 0.1215, 0.0896, 0.9134], ["H", 0.7197, 0.1393, 0.8817], ["H", 0.1875, 0.3852, 0.8933]]}, "definitions": "The barrier for holes is the channel's valence edge less the insulator's, and that for electrons is the insulator's conduction edge less the channel's. By our own rule, the glass's valence edge passes over one filled level for every 20 anions, which in oxides usually puts it 0.2 to 0.7 eV under the highest, and with nitrogen can put it further. Its conduction edge passes over up to as many empty levels that are spread over fewer than ten atoms.", "run_times": ["r²SCAN and HSE06 on the channel in our DFT code, 2 runs (3 to 12 atoms): 8 to 30 s each on 16 vCPUs (AMD EPYC, Intel Xeon).", "melt, quench and vibrations of the glass with PET-MAD, 6 runs (147 atoms): 3,149 to 3,360 s each on 4 vCPUs (AMD EPYC).", "r²SCAN relaxation of the glass in our DFT code, 6 runs (147 atoms): 102 to 812 s each on 16 vCPUs (AMD EPYC, Intel Xeon).", "levels of the glass in our DFT code, once with HSE06 and twice with dielectric-dependent PBE0, 6 runs (147 atoms): 258 to 689 s each on 16 vCPUs (AMD EPYC, Intel Xeon).", "melt and quench of the film with PET-MAD, 16 runs (174 atoms): 2,611 to 4,003 s each on 4 vCPUs (AMD EPYC).", "relaxation of the sheet on the film with PET-MAD and D3, 16 runs (210 atoms): 623 to 987 s each on 4 vCPUs (AMD EPYC).", "r²SCAN+rVV10 relaxation of the stack in our DFT code, 16 runs (210 atoms): 82 to 425 s each on 16 vCPUs (AMD EPYC, Intel Xeon)."]}